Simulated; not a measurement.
{"formula": "Sm2Ti2O5S2", "space_group": "I4/mmm", "property": "point defect", "of": {"defect": "N on O's site", "site": ["O", "8g", 0, 0.5, 0.0972]}, "method": {"name": "r²SCAN supercell at one k-point, searched from several starting structures in PBEsol, relaxed in VASP, given its energies by single points in our DFT code, corrected for its size, and set against HSE06's band edges", "program": "VASP 6.6.1 for the supercells' structures, with our DFT code for their energies, our DFT code for the band edges and the permittivity, and pydefect 0.10.1 for the correction", "known_error": "Twenty-four acceptors' levels were 0.26 eV from measured ones on average, and mostly too deep; formation energies were 0.5 eV off for Schottky and Frenkel pairs, nearly all in halides, and a like calculation of neutral oxygen vacancies was 0.8 eV off. All those tests but the oxygen vacancies' had VASP's energies for the supercells, and not our DFT code's. The cells weren't relaxed again in our DFT code, which would usually change the energies only slightly."}, "notes": ["Charges from +1 to −1 were calculated, in a supercell of 99 atoms whose images lie 11.4 Å apart. There, at one mean-value k-point, away from Γ, VASP relaxed eleven defect structures with PBEsol, and then, with r²SCAN, the best at each charge that the defect held. A relaxation stops, often at its first step in the second functional, once it is predicted to gain under 4 meV more in the first or 8 meV in the second, and that gain is counted. One that runs out of steps may have up to 50 meV left. The size correction (after Kumagai and Oba) uses a static permittivity of 24 to 59 by axis. Of two sites it is on the one that is lowest at a charge of −1, by 0.03 eV in PBEsol. Its other charges were started only there, and on another site its levels may differ.", "Aligned by the mean electrostatic potential, HSE06's valence-band top lies 0.36 eV below r²SCAN's, and its conduction-band bottom 0.46 eV above r²SCAN's, whose gap is 1.15 eV with the supercell's settings. The 4f electrons of Sm are held in the core, so any band edge, level or trapping that they would bring is left out. Unless it is said below, a deep level stays put while those edges move, so its depth changes by that edge's shift.", "The competing phases have Sm only as trivalent, so a real phase with another valence could raise the defect's least cost.", "N₂ and O₂ are taken as no richer than at 1000 K and 1 bar, and all else is at 0 K.", "Only the nearest neighbours are listed, so longer bonds may be left out.", "The remaining notes are on the crystal's structure and ground state.", "Sm is calculated as trivalent, with its 4f electrons held in the core, so their moment and levels are left out. Its PAW file is pslibrary's, regenerated with an added f projector that was set by agreement with VASP.", "Sm's empty 4f level may really lie below the conduction band, and narrow the gap.", "The gap in r²SCAN is typically 20 to 30% too narrow, by our tests."], "caution": "Some of these results are doubtful; see the notes after them.", "structure": {"cell": {"a": 3.816, "c": 23.136}, "sites": [["Sm", "4e", 0, 0, 0.3344], ["Ti", "4e", 0, 0, 0.0776], ["O", "2a", 0, 0, 0], ["O", "8g", 0, 0.5, 0.0972], ["S", "4e", 0, 0, 0.2038]], "relaxed_in": "r²SCAN", "starting_structure": "a measured one from the Crystallography Open Database"}, "values": {"host_band_gap_eV": 1.98, "stable_charges": null, "transition_levels": [{"charges": "0/-1", "above_valence_band_eV": null, "below_conduction_band_eV": null}], "formation_energy_with_fermi_level_at_valence_band_top_eV": {"+1": null, "0": 2.34, "-1": 2.35}, "formation_energy_with_fermi_level_in_mid_gap_eV": 1.36, "growth_for_these_energies": {"favours_the_defect": "most", "chemical_potentials_from_elements_at_0_K_eV": {"N": -1.03, "O": -3.69}, "in_equilibrium_with": ["N₂ gas at 1000 K and 1 bar", "solid Sm₂S₃ from the Materials Project", "solid TiN from the Materials Project", "solid Sm₂O₂S from the Materials Project"]}}, "ground_state": {"method": "r²SCAN", "program": "our DFT code", "energy_above_hull_meV_per_atom": 0, "magnetic_order_without_4f_moments": "none"}, "notes_on_the_results": {"notes": ["The formation energies and levels are from single points in our DFT code with r²SCAN, at the same k-point, on the structures that VASP relaxed: the perfect cell's and the defect's at charges of +1, 0 and −1. The elements' energies are our DFT code's too, as the chemical potentials are. The structures, the spins, the orbitals that decide which states count and the band masses are VASP's. So are r²SCAN's own gap and band edges above. Our DFT code holds the 4f electrons of Sm in the core too, with an f projector that was set by agreement with VASP.", "It isn't known whether the defect can turn positive.", "At a charge of −1, it has 2 Ti at 1.88 Å and 2 Sm at 2.48 Å, where O had 2 Ti at 1.96 Å and 2 Sm at 2.48 Å.", "At a charge of +1 it or the atoms near it can rearrange, but the best such structure that was found didn't come out stable: it has 1 O at 1.47 Å, 2 Ti at 2.02 Å and 1 Sm at 2.54 Å, where O had 2 Ti at 1.96 Å and 2 Sm at 2.48 Å (of which 1 Sm is now 2.69 Å away), and one O atom has moved 1.2 Å towards the defect's site.", "With two or more holes, this defect may have a lower structure than the search found, since the atoms around it can then bond or move in more ways than were tried. So the values that this is likeliest to change aren't given, and the others are for the structures that were found."]}, "run_times": {"this_property": ["Our DFT code, r²SCAN single point (11 atoms, 49 k-points): 6 s on 4 vCPUs (AMD EPYC).", "Our DFT code, HSE06 single point with band energies (11 atoms, 147 k-points, bands at 1 k-point): 1.9 min on 16 vCPUs (AMD EPYC).", "Our DFT code, r²SCAN single point with band energies (11 atoms, 144 k-points, bands at 4 k-points): 11 s on 4 vCPUs (AMD EPYC).", "Our DFT code, r²SCAN DFPT Γ-point phonons, permittivity and Born charges with their ground state (11 atoms, 128 k-points, 512-point k-mesh for the field's response in a reduced basis, 1,536-point k-mesh for the sum of the electric susceptibility): 7.8 min on 16 vCPUs (AMD EPYC).", "pydefect, finite-size charge corrections, 14 runs: 2 s each on 4 vCPUs (Intel Xeon), summing to 28 s.", "Our DFT code, r²SCAN single point, 4 runs (99 atoms, 1 k-point): from 14 s (charged cell) to 24 s (spin-polarised) on 16 vCPUs (Intel Xeon), summing to 69 s.", "Its runs, timed or not, include those on the perfect crystal, and any on an element, but not those behind its hull of competing phases."]}}